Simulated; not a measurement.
{"title": "Ge₂H₆(g) + H* → GeH₃* + GeH₄(g), at a surface Si atom on H-covered Si(001)-2×1, strained by −1.5% in its plane", "sort": "exchange with a surface group", "process": "epitaxy on Si from the vapour, or its doping, pretreatment or contamination", "equation": "Ge₂H₆(g) + H* → GeH₃* + GeH₄(g)", "surface": "H-covered Si(001)-2×1, strained by −1.5% in its plane: rows of dimers, eight to a cell. Each dangling bond bears H. The site is a surface Si atom. In the equation, * marks a group on the surface.", "molecules": ["digermane"], "series": [{"series": "exchange with a surface group, as the strain changes (reaction: Ge₂H₆(g) + H* → GeH₃* + GeH₄(g); crystal: Si; face: (001)-2×1; cover of the other sites: H; at a surface Si atom)", "what_changes": "the strain", "here": "strained by −1.5% in its plane"}, {"series": "exchange with a surface group, as the reaction changes (crystal: Si; face: (001)-2×1; cover of the other sites: H; strain: strained by −1.5% in its plane; at a surface Si atom)", "what_changes": "the reaction", "here": "Ge₂H₆(g) + H* → GeH₃* + GeH₄(g)"}], "method": {"slab": "The slab has 7 atomic layers, and was built, before its strain, at the bulk's r²SCAN+rVV10 lattice constants. Its lowest two layers are held, as is the underside's ending of H. The top's reconstruction and cover were chosen, and weren't tested against others. For this record DFT relaxed all but the 64 held atoms of the slab's 160 (Si₁₁₂H₄₈), in a periodic cell of 15.14 by 15.14 Å at 90° (2.29 nm²) that is 27.5 Å high.", "dft": "Plane-wave PAW DFT in our DFT code, with a cutoff of 510 eV (around which the plane waves fade out), the single k-point (0.25, 0.25), Gaussian smearing of 0.02 eV and a dipole correction. Each gas is one molecule in a box, at the same cutoff. Structures were converged on r²SCAN+rVV10's own forces, to 0.03 eV/Å unless a doubt says otherwise, by our optimiser, in which a learned potential only chooses the next point. Each energy is then a single point with a search for lower electronic states, magnetic ones included. The values in HSE06-D3(BJ), rev-vdW-DF2, RPBE and ωB97M-V are such single points on r²SCAN+rVV10's structures, and not those methods' own minima or saddles. RPBE has no dispersion term, so can put a state that dispersion binds, as it does a large adsorbed molecule, far too high.", "search": "Paths were searched with the potential PET-MAD (PET-MAD-S 1.6, learned from r²SCAN without spin), with D3(BJ) added. From 2 choices of reacting atoms it relaxed 112 poses with the bonds half made, tried to climb from 17 of them to saddles, and drove the bonds from 10 other starts, and found 6 paths, repeats included. The choices were of these sorts: the two bonds swap partners; the molecule's Ge atom gives one of its own H atoms to the leaving group, and takes the surface's. 3 of the lowest paths were then tried in DFT. The record gives one that runs downhill from the gas if there is one, and otherwise the lowest, preferring those without side reactions. Each saddle has a negative curvature in DFT, and was followed down on both sides. A lower path, or another reaction altogether, may exist. Any barrier between the gas and the path's start wasn't searched for in DFT.", "clusters": "A value “on a cluster” is the slab's in ωB97M-V, plus the named method's less ωB97M-V's on H16Ge2Si4, which is cut from each structure around the reacting atoms, with H on its 8 cut bonds. A gas is its own cluster. Those runs are our DFT code's, all-electron and scalar-relativistic, with the functionals in x2c-TZVPPall with added diffuse functions, and with no counterpoise correction. CCSD(T) is on restricted Hartree–Fock orbitals, with a frozen core and frozen natural orbitals, in x2c-TZVPPall, and MP2 adds the step to x2c-QZVPPall with diffuse functions, without extrapolating. Whatever the cluster leaves out, such as most of a molecule's binding by dispersion, stays the hybrid's. As a test of the cut, the change from r²SCAN+rVV10 to ωB97M-V in the barrier differs by 0.05 eV between cluster and slab, or 3% of that value.", "zero_point_terms": "They are harmonic, from the vibrations of 14 atoms at and around the reacting bonds, with all the others held. Each is for r²SCAN+rVV10's own states, and needn't suit a method whose value is between others.", "warnings": "The optimiser's points go through the program's interface for dynamics, which can warn of a trajectory's energy whenever the search jumps to an unrelated structure. A real change of electronic state at a given structure shows against its single point, and is then listed as a doubt."}, "known_errors": ["This sort of step hasn't been checked against measurements. Where 17 of our saddles' energies from the gas were set against experiments, mostly for small molecules on silicon and metals, r²SCAN+rVV10 was off by 0.38 eV on average (70% of their mean size), and too low in 16. On the same structures the error was 0.30 eV (55%) in rev-vdW-DF2, 0.28 eV (51%) in RPBE.", "In 94 random steps of this kind, a second search with two to four times the tries found a path more than 0.1 eV lower, or one with no barrier, in 6, where barriers averaged 1.0 eV. Six slower ones hadn't ended, and neither search can find a mechanism that wasn't among its routes.", "On our structures, mostly of non-metals, VASP's single points repeated 133 of r²SCAN+rVV10's barriers to 0.008 eV on average (1% of their mean size), and 159 reaction energies to 0.012 eV (1%). A finer k-mesh moved such values by under 0.01 eV on average (under 1%), and by 0.17 eV at most.", "Energies are electronic ones, extrapolated to no smearing, with no zero-point, thermal or entropy terms and no spin–orbit coupling. They hold for this slab and coverage, and the slab's size wasn't varied for this case."], "reacting_bonds": {"site_and_mechanism": "the molecule's Ge atom gives one of its own H atoms to the leaving group, and takes the surface's", "bonds_to_form": ["Ge161–Si11", "Ge161–H159", "H166–Ge162"], "bonds_to_break": ["Ge161–Ge162", "Ge161–H166", "Si11–H159"]}, "outcome": "Two saddles were found on the path.", "values": [{"quantity": "barrier", "definition": "The energy of saddle 1 less that of the adsorbed complex. It's the path's largest rise from a minimum to a later saddle. The path itself starts 0.06 eV above the latter, and no barrier between those two was calculated.", "eV": {"r²SCAN+rVV10": 1.75, "CCSD(T) on a cluster": 1.93, "HSE06-D3(BJ)": 1.86, "rev-vdW-DF2": 1.63, "RPBE": 1.4, "ωB97M-V": 1.91}, "agreement": "The slab's 4 methods with dispersion span 0.28 eV, or 16% of r²SCAN+rVV10's value.", "zero_point_term_to_add_eV": {"r²SCAN+rVV10": -0.09}}, {"quantity": "saddle's energy from the gas", "definition": "The energy of saddle 1 less that of the reactants apart. It's negative where the saddle lies below the gas's level.", "eV": {"r²SCAN+rVV10": 1.43, "CCSD(T) on a cluster": 1.49, "HSE06-D3(BJ)": 1.34, "rev-vdW-DF2": 1.31, "RPBE": 1.8, "ωB97M-V": 1.45}, "agreement": "The slab's 4 methods with dispersion agree on the sign, and span 0.14 eV, or 10% of r²SCAN+rVV10's value. RPBE, without dispersion, has the same sign as r²SCAN+rVV10.", "zero_point_term_to_add_eV": {"r²SCAN+rVV10": -0.05}}, {"quantity": "reverse barrier", "definition": "The energy of saddle 1 less that of the path's end. It's the largest such rise on the way back from the path's end.", "eV": {"r²SCAN+rVV10": 1.72, "CCSD(T) on a cluster": 1.86, "HSE06-D3(BJ)": 1.82, "rev-vdW-DF2": 1.62, "RPBE": 1.63, "ωB97M-V": 1.81}, "agreement": "The slab's 4 methods with dispersion span 0.20 eV, or 12% of r²SCAN+rVV10's value.", "zero_point_term_to_add_eV": {"r²SCAN+rVV10": -0.06}}, {"quantity": "largest rise", "definition": "Each method's own largest rise from one state to a later one, between the reactants and the products, among the states that it calculated. In r²SCAN+rVV10 it's from the adsorbed complex to saddle 1.", "eV": {"r²SCAN+rVV10": 1.75, "CCSD(T) on a cluster": 1.93, "HSE06-D3(BJ)": 1.86, "rev-vdW-DF2": 1.63, "RPBE": 1.8, "ωB97M-V": 1.91}, "agreement": "The slab's 4 methods with dispersion span 0.28 eV, or 16% of r²SCAN+rVV10's value.", "zero_point_term_to_add_eV": {"r²SCAN+rVV10": -0.09}}, {"quantity": "adsorption energy", "definition": "The energy of the adsorbed complex less that of the reactants apart. It's negative where the gas binds, before it reacts. Only places near the reacting sites were searched.", "eV": {"r²SCAN+rVV10": -0.32, "CCSD(T) on a cluster": -0.45, "HSE06-D3(BJ)": -0.52, "rev-vdW-DF2": -0.32, "RPBE": 0.4, "ωB97M-V": -0.47}, "agreement": "The slab's 4 methods with dispersion agree on the sign, and span 0.20 eV, or 62% of r²SCAN+rVV10's value. RPBE, without dispersion, has the opposite sign to r²SCAN+rVV10.", "zero_point_term_to_add_eV": {"r²SCAN+rVV10": 0.03}}, {"quantity": "reaction energy", "definition": "The energy of the products apart less that of the reactants apart. It's negative where the step releases energy. The surface after was relaxed from this path's end, and may not be in its lowest form.", "eV": {"r²SCAN+rVV10": -0.14, "CCSD(T) on a cluster": -0.17, "HSE06-D3(BJ)": -0.26, "rev-vdW-DF2": -0.16, "RPBE": 0.05, "ωB97M-V": -0.16}, "agreement": "The slab's 4 methods with dispersion agree on the sign, and span 0.12 eV, or 86% of r²SCAN+rVV10's value. RPBE, without dispersion, has the opposite sign to r²SCAN+rVV10.", "zero_point_term_to_add_eV": {"r²SCAN+rVV10": -0.02}}, {"quantity": "reaction energy before anything leaves", "definition": "The energy of the path's end less that of the reactants apart.", "eV": {"r²SCAN+rVV10": -0.29, "CCSD(T) on a cluster": -0.38, "HSE06-D3(BJ)": -0.49, "rev-vdW-DF2": -0.31, "RPBE": 0.17, "ωB97M-V": -0.36}, "agreement": "The slab's 4 methods with dispersion agree on the sign, and span 0.20 eV, or 69% of r²SCAN+rVV10's value. RPBE, without dispersion, has the opposite sign to r²SCAN+rVV10.", "zero_point_term_to_add_eV": {"r²SCAN+rVV10": 0.0}}, {"quantity": "desorption energy of what leaves", "definition": "The energy of the products apart less that of the path's end. It includes the surface's relaxation afterwards, and no barrier to it was searched for.", "eV": {"r²SCAN+rVV10": 0.15, "CCSD(T) on a cluster": 0.2, "HSE06-D3(BJ)": 0.23, "rev-vdW-DF2": 0.15, "RPBE": -0.12, "ωB97M-V": 0.2}, "agreement": "The slab's 4 methods with dispersion agree on the sign, and span 0.08 eV, or 53% of r²SCAN+rVV10's value. RPBE, without dispersion, has the opposite sign to r²SCAN+rVV10.", "zero_point_term_to_add_eV": {"r²SCAN+rVV10": -0.02}}], "rate_constants": {"about": "log₁₀ of rates in s⁻¹ over one saddle at one site, by harmonic transition-state theory. Each takes its method's energies, and r²SCAN+rVV10's quantum vibrations of the atoms that the zero-point terms cover, with those under 50 cm⁻¹ raised to that. The spread is that of the methods with dispersion. It isn't the whole error, since tunnelling, other paths, anharmonic motion and the other atoms' entropy are left out. None is given where a barrier is too low for the theory, or from a molecule that the method binds by under 3kT. They haven't been checked against measurements, and aren't rates of growth or etching.", "tables": [{"of": "From the gas over saddle 1. It's for a free site and an ideal gas at 1 Torr, and holds while adsorbed molecules mostly desorb again. None is given where they would mostly fill the site.", "rates": [{"celsius": 400, "log10_per_second": {"r²SCAN+rVV10": -8.4, "CCSD(T) on a cluster": -8.8, "HSE06-D3(BJ)": -7.6, "rev-vdW-DF2": -7.5, "RPBE": -11.1, "ωB97M-V": -8.5}, "spread_in_decades": 1.3}, {"celsius": 600, "log10_per_second": {"r²SCAN+rVV10": -5.8, "CCSD(T) on a cluster": -6.1, "HSE06-D3(BJ)": -5.2, "rev-vdW-DF2": -5.1, "RPBE": -7.9, "ωB97M-V": -5.8}, "spread_in_decades": 1.0}, {"celsius": 800, "log10_per_second": {"r²SCAN+rVV10": -4.1, "CCSD(T) on a cluster": -4.3, "HSE06-D3(BJ)": -3.6, "rev-vdW-DF2": -3.5, "RPBE": -5.8, "ωB97M-V": -4.1}, "spread_in_decades": 0.8}, {"celsius": 1000, "log10_per_second": {"r²SCAN+rVV10": -2.9, "CCSD(T) on a cluster": -3.1, "HSE06-D3(BJ)": -2.5, "rev-vdW-DF2": -2.4, "RPBE": -4.4, "ωB97M-V": -3.0}, "spread_in_decades": 0.7}]}, {"of": "From the adsorbed complex over saddle 1. The molecule can desorb instead, so this doesn't rank gases by how readily they react.", "rates": [{"celsius": 400, "log10_per_second": {"r²SCAN+rVV10": 0.6, "CCSD(T) on a cluster": -0.7, "HSE06-D3(BJ)": -0.1, "rev-vdW-DF2": 1.6, "RPBE": null, "ωB97M-V": -0.5}, "spread_in_decades": 2.3}, {"celsius": 600, "log10_per_second": {"r²SCAN+rVV10": 3.6, "CCSD(T) on a cluster": 2.5, "HSE06-D3(BJ)": 3.0, "rev-vdW-DF2": 4.3, "RPBE": null, "ωB97M-V": 2.7}, "spread_in_decades": 1.8}, {"celsius": 800, "log10_per_second": {"r²SCAN+rVV10": 5.4, "CCSD(T) on a cluster": 4.6, "HSE06-D3(BJ)": 4.9, "rev-vdW-DF2": 6.0, "RPBE": null, "ωB97M-V": 4.7}, "spread_in_decades": 1.4}, {"celsius": 1000, "log10_per_second": {"r²SCAN+rVV10": null, "CCSD(T) on a cluster": 6.0, "HSE06-D3(BJ)": 6.3, "rev-vdW-DF2": null, "RPBE": null, "ωB97M-V": 6.1}}]}, {"of": "Backwards from the path's end over saddle 1. The molecule can desorb instead, so this doesn't rank gases by how readily they react.", "rates": [{"celsius": 400, "log10_per_second": {"r²SCAN+rVV10": null, "CCSD(T) on a cluster": -2.0, "HSE06-D3(BJ)": -1.7, "rev-vdW-DF2": null, "RPBE": null, "ωB97M-V": -1.6}}]}]}, "notes": ["Where two minima follow each other on the path, the saddle between them wasn't located. They can differ in conformation or in bonding."], "states": {"about": "All of these are r²SCAN+rVV10's, unless a key names another method. An atom's number is its place in the cell, and a bonded neighbour is any atom within about 1.3 times the sum of the covalent radii, which at a saddle can be a mere contact. Energies count from the surface before the step, with any arriving gas far away. An imaginary wavenumber is from DFT's curvature along a direction that the optimiser's model gave, so its size is a lower limit. Stiff vibrations are the harmonic ones above 1300 cm⁻¹, of the atoms around the reacting bonds alone. Bader's charges are left out where their basins were doubtful, and on a slab with covalent bonds between like atoms, where their signs can mislead. Löwdin's are on another scale, and are too positive by the electrons that their orbitals miss, as their mean shows. A slab's gap and edges are those of the whole thin slab at its k-points, surface states and underside included, so they aren't the material's own. Those points omit Γ, so they can overstate even the slab's gap, and serve only to compare states. Where a molecule has no bound empty level, its LUMO is a state of its box. The dipole is the whole cell's, and is positive where its positive end is on top.", "in_order": [{"state": "the surface before the step", "is": "a minimum", "lengths_Å": {"Si11–H159": 1.49}, "stiff_vibrations_per_cm": [2156, 2163], "bonded_neighbours_Å": {"Si11": "H159 1.49, Si23 2.34, Si27 2.34, Si12 2.40", "H159": "Si11 1.49"}, "loewdin_charges_e": {"Si11": 0.15, "H159": -0.04, "mean of all atoms": 0.04}, "gap_eV": {"r²SCAN+rVV10": 1.93, "HSE06-D3(BJ)": 2.41}, "band_edges_from_the_vacuum_eV": {"r²SCAN+rVV10": {"highest_filled": -5.28, "lowest_empty": -3.35}, "HSE06-D3(BJ)": {"highest_filled": -5.54, "lowest_empty": -3.13}}, "dipole_e_Å": 0.24}, {"state": "the arriving gas", "is": "a molecule of Ge₂H₆", "lengths_Å": {"H166–Ge162": 3.26, "Ge161–Ge162": 2.4, "Ge161–H166": 1.52}, "stiff_vibrations_per_cm": [2136, 2141, 2145, 2146, 2155, 2156], "bonded_neighbours_Å": {"Ge161": "H168 1.52, H167 1.52, H166 1.52, Ge162 2.40", "Ge162": "H164 1.52, H165 1.52, H163 1.52, Ge161 2.40", "H166": "Ge161 1.52"}, "loewdin_charges_e": {"Ge161": 0.28, "Ge162": 0.28, "H166": -0.04, "mean of all atoms": 0.04}, "homo_lumo_gap_eV": {"r²SCAN+rVV10": 6.99, "HSE06-D3(BJ)": 7.16}}, {"state": "the adsorbed complex", "is": "a minimum off the path, the lowest that was found with the gas whole, which may lie at another site", "energy_eV": -0.32, "lengths_Å": {"H166–Ge162": 3.29, "Ge161–Ge162": 2.41, "Ge161–H166": 1.53, "Ge162–H159": 2.85, "Ge161–H154": 2.85}, "stiff_vibrations_per_cm": [2108, 2117, 2124, 2130, 2132, 2138, 2158, 2173], "bonded_neighbours_Å": {"H154": "Si10 1.49", "H159": "Si11 1.49", "Ge161": "H166 1.53, H168 1.53, H167 1.53, Ge162 2.41", "Ge162": "H165 1.53, H164 1.53, H163 1.53, Ge161 2.41", "H166": "Ge161 1.53"}, "loewdin_charges_e": {"H154": -0.07, "H159": -0.07, "Ge161": 0.25, "Ge162": 0.25, "H166": -0.03, "mean of all atoms": 0.04}, "gap_eV": {"r²SCAN+rVV10": 1.93, "HSE06-D3(BJ)": 2.41}, "dipole_e_Å": 0.24}, {"state": "the path's start", "is": "a minimum", "energy_eV": -0.26, "lengths_Å": {"Ge161–Si11": 4.68, "Ge161–H159": 3.81, "H166–Ge162": 3.25, "Ge161–Ge162": 2.4, "Ge161–H166": 1.53, "Si11–H159": 1.49}}, {"state": "saddle 1", "is": "a saddle", "energy_eV": 1.43, "lengths_Å": {"Ge161–Si11": 3.94, "Ge161–H159": 3.12, "H166–Ge162": 1.85, "Ge161–Ge162": 2.5, "Ge161–H166": 1.72, "Si11–H159": 1.49}, "angles_deg": {"Ge162–Ge161–Si11": 139, "H166–Ge161–Si11": 166, "H159–Si11–Ge161": 47, "Ge162–Ge161–H159": 152, "H166–Ge161–H159": 147, "Si11–H159–Ge161": 112, "Ge161–Ge162–H166": 43, "Ge161–H166–Ge162": 89}, "imaginary_wavenumber_per_cm": 367, "stiff_vibrations_per_cm": [1522, 2030, 2058, 2079, 2118, 2156, 2165, 2177], "bonded_neighbours_Å": {"Si11": "H159 1.49, Si27 2.34, Si23 2.34, Si12 2.40", "H159": "Si11 1.49", "Ge161": "H168 1.54, H167 1.54, H166 1.72, Ge162 2.50", "Ge162": "H165 1.52, H163 1.53, H164 1.53, H166 1.85, Ge161 2.50", "H166": "Ge161 1.72, Ge162 1.85"}, "loewdin_charges_e": {"Si11": 0.15, "H159": -0.05, "Ge161": -0.01, "Ge162": 0.44, "H166": 0.05, "mean of all atoms": 0.04}, "gap_eV": {"r²SCAN+rVV10": 1.93, "HSE06-D3(BJ)": 2.4}, "dipole_e_Å": 0.31}, {"state": "intermediate 1", "is": "a minimum", "energy_eV": 1.1, "lengths_Å": {"Ge161–Si11": 2.65, "Ge161–H159": 1.88, "H166–Ge162": 1.53, "Ge161–Ge162": 3.51, "Ge161–H166": 2.64, "Si11–H159": 1.58}}, {"state": "intermediate 2", "is": "a minimum", "energy_eV": 1.09, "lengths_Å": {"Ge161–Si11": 2.58, "Ge161–H159": 1.82, "H166–Ge162": 1.52, "Ge161–Ge162": 4.78, "Ge161–H166": 3.36, "Si11–H159": 1.61}}, {"state": "saddle 2", "is": "a saddle", "energy_eV": 1.15, "lengths_Å": {"Ge161–Si11": 2.43, "Ge161–H159": 1.72, "H166–Ge162": 1.52, "Ge161–Ge162": 5.28, "Ge161–H166": 3.89, "Si11–H159": 1.78}, "angles_deg": {"Ge162–Ge161–Si11": 111, "H166–Ge161–Si11": 115, "H159–Si11–Ge161": 45, "Ge162–Ge161–H159": 151, "H166–Ge161–H159": 158, "Si11–H159–Ge161": 88, "Ge161–Ge162–H166": 20, "Ge161–H166–Ge162": 152}, "imaginary_wavenumber_per_cm": 210, "stiff_vibrations_per_cm": [1496, 2017, 2049, 2152, 2162, 2165, 2168, 2171], "bonded_neighbours_Å": {"Si11": "H159 1.78, Si23 2.34, Si27 2.36, Si12 2.42, Ge161 2.43", "H159": "Ge161 1.72, Si11 1.78", "Ge161": "H167 1.55, H168 1.55, H159 1.72, Si11 2.43", "Ge162": "H165 1.52, H166 1.52, H163 1.52, H164 1.52", "H166": "Ge162 1.52"}, "loewdin_charges_e": {"Si11": 0.18, "H159": 0.02, "Ge161": 0.04, "Ge162": 0.38, "H166": -0.04, "mean of all atoms": 0.04}, "gap_eV": {"r²SCAN+rVV10": 1.89, "HSE06-D3(BJ)": 2.36}, "dipole_e_Å": 0.21}, {"state": "the path's end", "is": "a minimum", "energy_eV": -0.29, "lengths_Å": {"Ge161–Si11": 2.38, "Ge161–H159": 1.53, "H166–Ge162": 1.52, "Ge161–Ge162": 6.07, "Ge161–H166": 4.68, "Si11–H159": 3.23}, "stiff_vibrations_per_cm": [2116, 2129, 2132, 2154, 2156, 2164, 2168, 2171], "bonded_neighbours_Å": {"Si11": "Si27 2.34, Si23 2.34, Si12 2.40, Ge161 2.38", "H159": "Ge161 1.53", "Ge161": "H168 1.53, H167 1.53, H159 1.53, Si11 2.38", "Ge162": "H165 1.52, H166 1.52, H163 1.52, H164 1.52", "H166": "Ge162 1.52"}, "loewdin_charges_e": {"Si11": 0.04, "H159": -0.04, "Ge161": 0.25, "Ge162": 0.38, "H166": -0.04, "mean of all atoms": 0.04}, "gap_eV": {"r²SCAN+rVV10": 1.93, "HSE06-D3(BJ)": 2.4}, "dipole_e_Å": 0.25}, {"state": "the surface after the step", "is": "a minimum", "lengths_Å": {"Ge161–Si11": 2.38, "Ge161–H159": 1.53, "Si11–H159": 3.23}, "stiff_vibrations_per_cm": [2117, 2130, 2134, 2156], "bonded_neighbours_Å": {"Si11": "Si27 2.34, Si23 2.34, Si12 2.40, Ge161 2.38", "H159": "Ge161 1.53", "Ge161": "H168 1.53, H167 1.53, H159 1.53, Si11 2.38"}, "loewdin_charges_e": {"Si11": 0.04, "H159": -0.04, "Ge161": 0.25, "mean of all atoms": 0.04}, "gap_eV": {"r²SCAN+rVV10": 1.93, "HSE06-D3(BJ)": 2.41}, "band_edges_from_the_vacuum_eV": {"r²SCAN+rVV10": {"highest_filled": -5.29, "lowest_empty": -3.36}, "HSE06-D3(BJ)": {"highest_filled": -5.54, "lowest_empty": -3.14}}, "dipole_e_Å": 0.23}, {"state": "the leaving gas", "is": "a molecule of GeH₄", "lengths_Å": {"H166–Ge162": 1.52}, "stiff_vibrations_per_cm": [2164, 2174, 2175, 2176], "bonded_neighbours_Å": {"Ge162": "H164 1.52, H165 1.52, H166 1.52, H163 1.52", "H166": "Ge162 1.52"}, "loewdin_charges_e": {"Ge162": 0.39, "H166": -0.04, "mean of all atoms": 0.04}, "homo_lumo_gap_eV": {"r²SCAN+rVV10": 8.5, "HSE06-D3(BJ)": 8.66}}]}, "structures": {"about": "Positions in Å of the reacting groups and the atoms that hold them, with the vacuum along +z. The slab is periodic in its plane, so two bonded atoms may be printed a cell apart. The minima and saddles are r²SCAN+rVV10's.", "the path's start": "Si11 8.26 7.57 15.10; Si12 10.67 7.58 15.10; Si23 7.67 5.68 13.85; Si27 7.67 9.46 13.85; H159 7.70 7.58 16.48; Ge161 9.04 4.97 18.90; Ge162 9.71 2.67 18.97; H163 9.05 1.97 20.15; H164 9.31 1.92 17.70; H165 11.22 2.56 19.13; H166 9.56 5.69 20.14; H167 9.60 5.67 17.67; H168 7.52 5.09 18.87", "saddle 1": "Si11 8.27 7.58 15.10; Si12 10.67 7.58 15.10; Si23 7.67 5.68 13.87; Si27 7.67 9.47 13.85; H159 7.70 7.61 16.48; Ge161 9.15 5.63 18.40; Ge162 9.82 3.32 19.11; H163 9.24 2.59 20.32; H164 9.41 2.52 17.87; H165 11.32 3.47 19.25; H166 9.13 4.83 19.93; H167 9.95 6.66 19.23; H168 7.68 5.91 18.78", "saddle 2": "Si11 8.25 7.55 15.09; Si12 10.67 7.59 15.09; Si23 7.66 5.66 13.84; Si27 7.68 9.46 13.84; H159 6.87 7.98 16.13; Ge161 7.56 6.98 17.35; Ge162 9.77 2.44 18.88; H163 9.00 1.71 19.98; H164 9.41 1.83 17.53; H165 11.26 2.29 19.12; H166 9.39 3.91 18.87; H167 7.36 8.21 18.27; H168 6.19 6.26 17.32", "the path's end": "Si11 8.26 7.58 15.10; Si12 10.66 7.57 15.09; Si23 7.67 5.68 13.85; Si27 7.68 9.46 13.84; H159 6.05 8.53 17.25; Ge161 7.32 7.69 17.28; Ge162 9.83 2.40 18.89; H163 9.10 1.69 20.01; H164 9.39 1.81 17.55; H165 11.33 2.21 19.05; H166 9.49 3.88 18.90; H167 8.30 8.36 18.25; H168 6.98 6.31 17.82"}, "run_times": ["relaxations with the learned potential PET-MAD and D3(BJ) (160 atoms): 22 s on 8 vCPUs (AMD EPYC).", "search for the step's paths with the learned potential PET-MAD and D3(BJ) (168 atoms): 3,299 s on 16 vCPUs (Intel Xeon).", "r²SCAN+rVV10 relaxation in our DFT code, with the learned potential PET-MAD choosing the steps, 5 runs (160 to 168 atoms): 60 to 144 s each on 16 vCPUs (AMD EPYC, Intel Xeon).", "r²SCAN+rVV10 single point in our DFT code, with a search for lower electronic states, 11 runs (160 to 168 atoms): 94 to 749 s each on 16 vCPUs (AMD EPYC, Intel Xeon, Intel Xeon Platinum 8488C).", "r²SCAN+rVV10 relaxation of a molecule in our DFT code, with the learned potential PET-MAD choosing the steps, 2 runs (5 to 8 atoms): 21 to 37 s each on 8 vCPUs (AMD EPYC, Intel Xeon).", "r²SCAN+rVV10 single point of a molecule in our DFT code, with a search for lower electronic states, 2 runs (5 to 8 atoms): 20 to 71 s each on 8 vCPUs (AMD EPYC, Intel Xeon).", "r²SCAN+rVV10 search for saddles and their ends in our DFT code, with the learned potential PET-MAD choosing the steps (168 atoms): 1,613 s on 16 vCPUs (AMD EPYC).", "rev-vdW-DF2 single point of a molecule in our DFT code, with a search for lower electronic states, 2 runs (5 to 8 atoms): 14 to 88 s each on 8 vCPUs (AMD EPYC, Intel Xeon).", "RPBE single point of a molecule in our DFT code, with a search for lower electronic states, 2 runs (5 to 8 atoms): 6 to 11 s each on 8 vCPUs (AMD EPYC).", "HSE06-D3(BJ) single point of a molecule in our DFT code, with a search for lower electronic states, 2 runs (5 to 8 atoms): 18 to 111 s each on 8 vCPUs (AMD EPYC, Intel Xeon).", "ωB97M-V single point of a molecule in our DFT code, with a search for lower electronic states, 2 runs (5 to 8 atoms): 39 to 47 s each on 8 vCPUs (AMD EPYC).", "rev-vdW-DF2 single point in our DFT code, with a search for lower electronic states (160 atoms): 51 s on 16 vCPUs (AMD EPYC).", "RPBE single point in our DFT code, with a search for lower electronic states (160 atoms): 61 s on 16 vCPUs (AMD EPYC).", "HSE06-D3(BJ) single point in our DFT code, with a search for lower electronic states (160 atoms): 19 s on one H200.", "ωB97M-V single point in our DFT code, with a search for lower electronic states (160 atoms): 76 s on one H200.", "rev-vdW-DF2 single points on 5 structures in our DFT code, with a search for lower electronic states (168 atoms): 519 s on 16 vCPUs (Intel Xeon 6975P-C).", "RPBE single points on 5 structures in our DFT code, with a search for lower electronic states (168 atoms): 342 s on 16 vCPUs (AMD EPYC).", "HSE06-D3(BJ) single points on 5 structures in our DFT code, with a search for lower electronic states (168 atoms): 2,948 s on 16 vCPUs (AMD EPYC).", "a run of our DFT code that needed more memory (163 atoms): 2,083 s on 16 vCPUs (Intel Xeon).", "ωB97M-V single points on 5 structures in our DFT code, with a search for lower electronic states (168 atoms): 11,261 s on 32 vCPUs (Intel Xeon).", "r²SCAN+rVV10 force constants by finite differences in our DFT code, 6 runs (160 to 168 atoms): 310 to 1,106 s each on 16 vCPUs (AMD EPYC).", "r²SCAN+rVV10 force constants by finite differences in our DFT code, 2 runs (5 to 8 atoms): 106 to 368 s each on 8 vCPUs (AMD EPYC, Intel Xeon).", "single points of a molecule or a capped cluster in HSE06-D3(BJ), ωB97M-V, r²SCAN+rVV10, in a triple-zeta basis, in our DFT code, 8 runs (5 to 22 atoms): 6 to 36 s each on 8 vCPUs (AMD EPYC, AMD EPYC 9755).", "CCSD(T) of a molecule or a capped cluster in a triple-zeta basis, with MP2 in a quadruple-zeta one, in our DFT code, 3 runs (5 to 14 atoms): 7 to 36 s each on 8 vCPUs (AMD EPYC, AMD EPYC 9755).", "CCSD(T) of a molecule or a capped cluster in a triple-zeta basis, with MP2 in a quadruple-zeta one, in our DFT code, 5 runs (17 to 22 atoms): 40 to 195 s each on 16 vCPUs (AMD EPYC, AMD EPYC 9755, Intel Xeon)."]}